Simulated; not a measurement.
{"material": "amorphous La₇₆Ti₂₄ oxide", "family": "amorphous high-κ oxides", "design": {"base": "La", "second": "Ti", "second_percent": 24, "third": null, "third_percent": 0, "fourth": null, "fourth_percent": 0, "nitrogen": 0}, "nominal_atomic_percent": {"La": 29.01, "O": 61.83, "Ti": 9.16}, "method": "One cell of this glass, which learned potentials quenched from the melt and DFT then relaxed. One cell's values scatter about the glass's. Springs kept the hot anions from pairing. So fast a quench leaves more disorder than a real glass has, and the composition may really crystallise or unmix. VASP then calculated the cells in r²SCAN+rVV10 at one k-point, without spin. A cell counts as relaxed if no force is over 0.15 eV/Å. A learned potential proposes how the ions follow a strain or a field, and directions in which it slides are pinned. That can leave one cell's modulus a fifth too high. The moduli are Voigt's averages, an upper bound. Neighbours are counted within 1.32 times the cation's usual distance to its three nearest anions, and their means are over the cations. The mean bond length averages each kind of bond's median. The formation energy is from the elements' crystals and molecules, whose runs had their own cutoff and k-meshes, with no correction. The electrons' responses are plain r²SCAN's. The spectrum is of independent electrons on a finer mesh, with the empty bands raised by HSE06's shift. Tauc's line is fitted where α is 30,000 to 200,000 per cm, and no gap is given where it ends well below the cells' lowest transitions. The index is at 633 nm, from ε∞ in a finite field, with that spectrum's dispersion.", "check_against_measurements": {"summary": "Against measurements on dense films and bulk glasses of oxides and oxynitrides, this method's mean error, and its root-mean-square error in a change, were: density 1% low and 5% (45 cases); Young's modulus 18% low and 21% (29 cases); index 1% high and 3% (34 cases); dielectric constant κ 3% low and 37% (76 cases); Tauc gap 13% low and 23% (31 cases, and 1 with no value). Over amorphous materials of all sorts, they were 1% high and 2% for 50 bond lengths, and 1% high and 13% for 53 coordination numbers. No formation energy or thermal conductivity was compared.", "properties": {"density": {"bar": "met", "least_change_taken_as_resolved": "12%"}, "Young's modulus": {"bar": "missed, with an error in a change of 21% (23% among films), against a bar of 11% and 64% for predicting no change", "least_change_taken_as_resolved": "26%"}, "refractive index": {"bar": "missed, with an error in a change of 4.1% among films, against a bar of 3.5% and 19% for predicting no change", "least_change_taken_as_resolved": "7%"}, "dielectric constant κ": {"bar": "missed, with an error in a change of 37% (45% among films), against a bar of 15% and 90% for predicting no change", "least_change_taken_as_resolved": "57%"}, "Tauc gap": {"bar": "missed, with an error in a change of 23%, against a bar of 9% and 39% for predicting no change", "least_change_taken_as_resolved": "26%"}, "mean bond length": {"bar": "missed, with an error in a change of 2.7% among films, against a bar of 2% and 22% for predicting no change", "least_change_taken_as_resolved": "4%"}, "mean coordination number": {"bar": "missed, with an error in a change of 13% (15% among films), against a bar of 10% and 69% for predicting no change", "least_change_taken_as_resolved": "17%"}}}, "known_limit": "In the comparison with measurements, five of nine films with much La or Zr had a calculated κ of 1.6 to 1.8 times the measured one, though two of LaLuO₃ had a third too little. So a rise in κ that comes from adding either may not be real.", "atoms_in_the_cell": {"La": 28, "O": 60, "Ti": 9}, "density_g_per_cm3": 5.853, "youngs_modulus_gpa": 93.032, "mean_coordination": 6.541, "mean_bond_length_angstrom": 2.376, "formation_energy_ev_per_atom": -3.668, "bulk_modulus_gpa": 93.938, "shear_modulus_gpa": 34.845, "failures": [], "structure_from_the_learned_potential": {"cubic_cell_side_angstrom": 11.465, "positions_angstrom": {"La": [[6.759, 9.208, 3.25], [8.925, 5.647, 8.949], [8.278, 2.57, 2.758], [4.746, 7.056, 5.433], [5.337, 5.98, 9.137], [0.717, 1.99, 3.121], [8.942, 11.117, 0.658], [5.003, 0.526, 1.224], [5.851, 11.301, 6.472], [3.127, 9.766, 3.944], [11.416, 8.989, 2.615], [6.493, 9.453, 9.882], [3.134, 3.85, 0.217], [9.448, 11.313, 4.265], [3.12, 4.123, 6.997], [3.307, 0.822, 9.288], [10.552, 3.273, 6.249], [0.349, 7.076, 6.158], [8.433, 8.592, 6.72], [3.019, 8.802, 8.541], [10.633, 2.722, 11.399], [6.845, 5.15, 0.837], [6.918, 2.229, 10.262], [3.848, 8.057, 0.81], [11.122, 9.01, 9.854], [0.231, 10.699, 6.565], [2.325, 5.819, 3.365], [4.845, 3.155, 3.748]], "O": [[0.882, 4.906, 7.245], [9.976, 10.228, 8.209], [10.214, 1.266, 1.756], [7.213, 7.317, 4.908], [7.459, 10.488, 8.007], [10.736, 3.972, 1.997], [1.446, 10.789, 9.731], [10.694, 3.594, 9.033], [8.438, 3.991, 7.14], [4.542, 2.061, 10.706], [4.028, 1.766, 6.908], [8.72, 6.199, 11.27], [4.685, 8.078, 10.048], [11.31, 10.307, 0.407], [9.157, 0.982, 9.889], [3.548, 10.797, 11.248], [1.582, 1.212, 0.673], [7.659, 10.327, 5.225], [9.109, 9.255, 2.221], [10.445, 9.175, 5.334], [2.799, 3.526, 2.5], [10.068, 2.087, 4.308], [9.823, 0.931, 6.788], [1.354, 2.014, 5.858], [6.981, 4.512, 9.918], [6.656, 4.838, 3.395], [1.823, 7.909, 10.576], [7.113, 1.608, 7.928], [6.698, 2.348, 5.193], [0.445, 4.35, 4.368], [2.359, 3.607, 9.179], [8.81, 8.988, 10.873], [6.936, 7.766, 1.113], [5.541, 4.26, 7.274], [4.211, 7.36, 3.095], [5.053, 9.395, 5.227], [11.434, 6.317, 9.541], [2.62, 10.831, 6.359], [7.635, 0.293, 2.642], [7.152, 7.383, 8.518], [6.709, 11.416, 11.242], [0.059, 6.78, 3.501], [5.859, 2.801, 1.725], [10.95, 7.49, 0.671], [4.692, 10.58, 8.458], [3.653, 6.616, 7.55], [8.875, 6.308, 2.547], [8.406, 3.081, 0.473], [3.807, 4.906, 4.927], [3.625, 0.923, 4.081], [2.329, 7.814, 5.002], [9.294, 4.799, 4.624], [4.888, 9.965, 2.271], [0.511, 11.131, 4.001], [2.068, 9.633, 1.721], [0.852, 8.735, 7.691], [9.767, 6.817, 7.144], [4.724, 5.534, 0.002], [0.859, 4.558, 11.101], [2.189, 6.261, 1.12]], "Ti": [[0.689, 4.608, 9.108], [6.905, 3.122, 6.842], [1.66, 10.901, 0.239], [0.826, 6.541, 11.359], [8.884, 0.269, 8.222], [7.939, 5.893, 4.021], [10.627, 5.168, 3.32], [8.764, 7.721, 0.774], [2.854, 1.034, 5.739]]}}, "structure_relaxed_by_dft": {"cubic_cell_side_angstrom": 11.442, "positions_angstrom": {"La": [[6.73, 9.192, 3.231], [8.901, 5.627, 8.929], [8.291, 2.583, 2.787], [4.76, 7.037, 5.412], [5.327, 5.958, 9.118], [0.752, 1.972, 3.116], [8.921, 11.108, 0.656], [4.973, 0.529, 1.203], [5.849, 11.297, 6.44], [3.107, 9.766, 3.934], [11.394, 8.953, 2.593], [6.484, 9.429, 9.845], [3.131, 3.803, 0.223], [9.451, 11.277, 4.24], [3.097, 4.129, 6.988], [3.291, 0.806, 9.235], [10.546, 3.261, 6.254], [0.346, 7.068, 6.151], [8.42, 8.583, 6.699], [3.026, 8.779, 8.496], [10.614, 2.703, 11.381], [6.809, 5.142, 0.849], [6.899, 2.219, 10.246], [3.853, 8.041, 0.792], [11.093, 8.98, 9.835], [0.243, 10.69, 6.585], [2.326, 5.809, 3.356], [4.836, 3.137, 3.75]], "O": [[0.856, 4.894, 7.243], [9.947, 10.197, 8.199], [10.226, 1.231, 1.786], [7.206, 7.298, 4.908], [7.45, 10.477, 7.972], [10.691, 3.952, 1.993], [1.425, 10.804, 9.69], [10.652, 3.583, 9.023], [8.418, 4.002, 7.104], [4.524, 2.05, 10.647], [4.032, 1.796, 6.868], [8.691, 6.18, 11.257], [4.679, 8.053, 10.012], [11.288, 10.301, 0.394], [9.15, 0.977, 9.889], [3.531, 10.741, 11.2], [1.604, 1.227, 0.663], [7.646, 10.318, 5.191], [9.087, 9.242, 2.218], [10.438, 9.161, 5.332], [2.78, 3.51, 2.503], [10.063, 2.058, 4.318], [9.833, 0.943, 6.807], [1.346, 2.019, 5.907], [6.97, 4.499, 9.908], [6.662, 4.81, 3.388], [1.811, 7.898, 10.543], [7.113, 1.615, 7.919], [6.688, 2.328, 5.18], [0.468, 4.331, 4.36], [2.356, 3.626, 9.17], [8.786, 8.967, 10.841], [6.898, 7.764, 1.105], [5.536, 4.264, 7.249], [4.229, 7.329, 3.101], [5.039, 9.38, 5.23], [11.39, 6.307, 9.534], [2.631, 10.834, 6.418], [7.607, 0.307, 2.634], [7.127, 7.365, 8.482], [6.679, 11.385, 11.219], [0.061, 6.762, 3.479], [5.765, 2.831, 1.685], [10.914, 7.476, 0.663], [4.699, 10.566, 8.427], [3.641, 6.606, 7.516], [8.842, 6.326, 2.557], [8.385, 3.02, 0.489], [3.805, 4.89, 4.913], [3.618, 0.926, 4.079], [2.306, 7.823, 4.979], [9.278, 4.738, 4.593], [4.855, 9.952, 2.261], [0.594, 11.112, 4.014], [2.048, 9.611, 1.706], [0.849, 8.715, 7.686], [9.742, 6.801, 7.13], [4.705, 5.516, 11.435], [0.844, 4.545, 11.095], [2.185, 6.26, 1.118]], "Ti": [[0.675, 4.601, 9.107], [6.894, 3.119, 6.828], [1.652, 10.886, 0.224], [0.824, 6.528, 11.338], [8.874, 0.278, 8.217], [7.938, 5.871, 4.028], [10.627, 5.142, 3.322], [8.728, 7.71, 0.768], [2.84, 1.044, 5.737]]}}, "run_times": ["melt and quench on the learned potential PET-MAD-S 1.6 (with VASP's single points, to correct its pressure), 6 runs (97 to 102 atoms): 7,246 to 12,924 s each on 4 vCPUs (AMD EPYC).", "r²SCAN+rVV10 relaxation in VASP, 6 runs (97 to 102 atoms): 504 to 4,913 s each on 16 vCPUs (AMD EPYC).", "r²SCAN response to a field in VASP, 4 runs (97 to 102 atoms): 2,452 to 7,219 s each on 16 vCPUs (AMD EPYC).", "r²SCAN+rVV10 force constants in VASP, 4 runs (97 to 102 atoms): 819 to 2,397 s each on 16 vCPUs (AMD EPYC, Intel Xeon).", "r²SCAN+rVV10 elastic constants in VASP, 6 runs (97 to 102 atoms): 1,994 to 6,605 s each on 16 vCPUs (AMD EPYC, Intel Xeon).", "HSE06 levels in VASP, 4 runs (97 to 102 atoms): 368 to 480 s each on 16 vCPUs (AMD EPYC, Intel Xeon).", "r²SCAN optical spectrum in VASP, 4 runs (97 to 102 atoms): 1,121 to 1,966 s each on 16 vCPUs (AMD EPYC)."]}